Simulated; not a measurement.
{"formula": "YPd5Ga2", "space_group": "I4/mmm", "property": "electric field gradients and quadrupole couplings", "method": {"name": "r²SCAN", "program": "our DFT code", "known_error": "In our tests on 74 crystals, 83 quadrupole couplings of various elements lay typically 10% from the measured ones, and within 25% four times in five, though small ones can be far off."}, "notes": ["The gradients are for atoms at rest. Vzz is the tensor's principal value of largest size. A coupling is the size of eQVzz/h, for the isotope's tabulated quadrupole moment Q (Stone, IAEA, INDC(NDS)-0833, 2021). A site's number counts its element's sites in the structure's order."], "caution": "Some of these results are doubtful; see the notes after them.", "structure": {"cell": {"a": 4.124, "c": 14.904}, "sites": [["Y", "2a", 0, 0, 0], ["Pd", "2b", 0, 0, 0.5], ["Pd", "8g", 0, 0.5, 0.1433], ["Ga", "4e", 0, 0, 0.2542]], "relaxed_in": "r²SCAN", "starting_structure": "a calculated one, made by putting other elements into a structure from the Materials Project or the Crystallography Open Database and relaxing it with the learned potential PET-OMat"}, "values": {"sites": {"Y": {"Vzz_1e21_V_per_m2": -1.84, "asymmetry": 0.0}, "Pd1": {"Vzz_1e21_V_per_m2": -13.4, "asymmetry": 0.0, "isotope": "105Pd", "quadrupole_coupling_size_MHz": 214, "highest_NQR_line_MHz": 64.3}, "Pd2": {"Vzz_1e21_V_per_m2": -3.65, "asymmetry": 0.19, "isotope": "105Pd", "quadrupole_coupling_size_MHz": 58.3, "highest_NQR_line_MHz": 17.4}, "Ga": {"Vzz_1e21_V_per_m2": -3.42, "asymmetry": 0.0, "Vzz_axis": "along c", "isotope": "69Ga", "quadrupole_coupling_size_MHz": 14.2, "highest_NQR_line_MHz": 7.08}}}, "ground_state": {"method": "r²SCAN", "program": "our DFT code", "energy_above_hull_meV_per_atom": 10, "magnetic_order": "none"}, "notes_on_the_results": {"notes": ["By Löwdin's projections, Ga's p orbital along the axis of Vzz holds 0.87 electrons, and the two across it 0.71 each on average. These counts move charge from anions to cations, so they compare only between sites with like neighbours, and to about 0.03 electron. In our tests an imbalance of under 0.2 electron followed the gradient poorly.", "The gradient at Pd1 and Pd2 is what is left of large parts that cancel. In our repeats of gradients over 0.3 × 10²¹ V/m² that passed our other checks, our DFT code's and VASP's sizes differed by over a quarter at 3 of 36 sites of Pd and 12 of 55 of Pt.", "At Y, Pd1 and Pd2, a coarser mesh of k-points may change the gradient by up to a quarter, or by 0.04 × 10²¹ V/m² where it is small."]}, "run_times": {"this_property": ["Our DFT code, r²SCAN single point with electric field gradients (8 atoms, 3,087 k-points): 12 s on 16 vCPUs (AMD EPYC).", "Our DFT code, r²SCAN single point with electric field gradients (8 atoms, 1,728 k-points): 34 s on 4 vCPUs (AMD EPYC).", "Our DFT code, r²SCAN single point (8 atoms, 800 k-points): 29 s on 4 vCPUs (AMD EPYC).", "Together these used 7.4 vCPU-minutes."]}}